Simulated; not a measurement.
{"formula": "HfCo", "space_group": "Pm-3m", "property": "relaxed structure and ground state", "method": {"name": "PBE", "program": "VASP 6.6.1", "in_general": "The crystal is relaxed with density functional theory in VASP, a plane-wave PAW code, using PBE, a GGA functional, with spin. DFT starts from a learned potential's guess (PET-MAD or PET-OMat) where that lies near the starting structure, and from the starting structure too where the guess goes far. A few collinear magnetic orders are tried wherever a moment survives, and the relaxation keeps the starting symmetry unless such an order lowers it. All this is at 0 K, for perfectly ordered crystals, without zero-point energy, spin–orbit coupling, a Hubbard U or long-range dispersion forces. VASP gives the energies, forces and stresses, and our own optimiser moves the atoms and the cell, with the stress corrected for the finite cutoff."}, "caution": "Some of these results are doubtful; see the notes after them.", "structure": {"cell": {"a": 3.159}, "sites": [["Hf", "1a", 0, 0, 0], ["Co", "1b", 0.5, 0.5, 0.5]], "relaxed_in": "PBE", "starting_structure": "a measured one from the Crystallography Open Database", "before_relaxation": {"space_group": "Pm-3m", "cell": {"a": 3.164}, "sites": [["Hf", "1a", 0, 0, 0], ["Co", "1b", 0.5, 0.5, 0.5]]}}, "values": {"volume_Å3_per_atom": 15.76, "density_g_per_cm3": 12.51, "formation_energy_eV_per_atom": -0.38, "band_gap_eV": 0.0, "magnetic_order": "antiferromagnetic", "net_spin_moment_μB_per_formula_unit": 0.0, "largest_atomic_spin_moment_μB": 0.76}, "measured": ["Measured at an unlisted temperature: a = 3.164 Å (Journal of the Less-Common Metals 64, 277, 1979; COD 1525530). The relaxed volume is 0.5% smaller."], "notes_on_the_results": {"notes": ["Relaxed HfCo: space group Pm-3m, 2 atoms in the primitive cell, 15.76 Å³ per atom, 12.51 g/cm³", "Neighbours: Hf has 8 Co at 2.74 Å and 6 Hf at 3.16 Å. Co has 8 Hf at 2.74 Å and 6 Co at 3.16 Å.", "Formation energy: −0.380 eV per atom, from hcp Hf (space group P6_3/mmc) and ferromagnetic hcp Co (space group P6_3/mmc).", "Magnetism: undecided, since the states that were compared may fill their orbitals differently. The results here are for the one that ends lowest, which is antiferromagnetic, with no net moment. Spins are opposed in half of the Co–Co pairs at 3.16 Å and in 2/3 at 4.47 Å. The moments within atomic spheres, whose radii are about 0.4 of each atom's shortest bond and so grow with it, are Co ±0.76 μB.", "This is the lowest state, but for one that is told of below, found from ten collinear starts. On the structure relaxed from parallel spins, rougher runs with fewer k-points give the states these energies in meV per Co, by the share of Co–Co pairs that are opposed: all at 3.17 Å and none at 4.48 Å, −18.4; 2/3 at 3.17 Å and half at 4.48 Å, −17.6; 5/6 at 3.17 Å and 1/3 at 4.48 Å, −16.5; this order (half at 3.17 Å and 2/3 at 4.48 Å), −15.5; parallel (1.1 μB on Co), 0. With each relaxed and with the full k-points, this state lies 15.4 meV per Co below the state without moments. The order that is lowest in the list ends 0.5 meV per Co above this one. The list leaves out further states, from −14.8 up.", "An earlier run with moments ended about 12 meV per atom below this state, in a state of the electrons that the final runs didn't find again. So the energy here is probably too high by about that, and the differences between the orders are in doubt and aren't counted as couplings.", "This order strains the crystal by up to 1.4%, which is averaged out in the structure above.", "Band gap (PBE): none, so it is a metal. The density of states at the Fermi level, averaged over about 0.1 eV, is 0.76 per eV per atom."], "on_the_method": {"caveats": ["An earlier run with moments ended about 12 meV per atom below this state, in a state of the electrons that the final runs didn't find again. So the energy here is probably too high by about that, and the differences between the orders are in doubt and aren't counted as couplings."]}}, "run_times": {"this_calculation": ["VASP, PBE single point, 17 runs: from 11 s (2 atoms, 1,372 k-points, light settings) to 75 min (8 atoms, 864 k-points, spin-polarised) on 16 vCPUs, summing to 3.1 h.", "The learned potential PET-OMat, finite-difference Hessian to precondition DFT's relaxation, 17 runs: from 6 s to 12 s (both of those: 2 atoms) on 4 vCPUs, summing to 2.5 min.", "VASP, PBE relaxation, 18 runs: from 24 s (2 atoms, 1,458 k-points, 3 steps) to 87 min (8 atoms, 864 k-points, spin-polarised, 5 steps) on 16 vCPUs, summing to 3.0 h.", "VASP, PBE single point with band energies (8 atoms, 864 k-points, bands at 164 k-points, spin-polarised): 60 min on 16 vCPUs (AMD EPYC).", "Together these used 114 vCPU-hours."]}}